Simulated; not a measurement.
{"material": "amorphous SiO₂/largely crystalline HfO₂ with an oxide layer of 75% Cs and 25% Pb", "family": "dipole layers between amorphous silica and largely crystalline hafnia", "design": {"dopant": "Cs", "codopant": "Pb", "share": 25}, "added_cations_1e14_per_cm2": {"Cs": 5.44, "Pb": 1.81}, "method": "Learned potentials made this structure. NEP89 quenched the two films, and PET-MAD relaxed them, and then, with every mass set to 25 u, melted the middle of the stack at 5000 K, held it at 3200 K for 4.5 ps, cooled it to 1400 K in 9 ps and then to 100 K, and relaxed it. r²SCAN at 500 eV (PAW, Γ point, dipole correction) then relaxed it for up to 12 steps, towards 0.12 eV/Å. Atoms tagged 0 stayed where the potentials put them, and those tagged 2 moved as one body. The undoped stacks' and crystalline oxides' values were calculated beforehand in the DFT code, with the same PAW files. A threshold shift is the vacuum step of a blank, which is the same stack with a layer of HfO₂, less this stack's.", "check_against_measurements": "This method missed its check: for six elements, differences between mean shifts were 0.32 V off, where 0.25 was allowed and predicting no change gives 0.44. That supports a large change's direction, and not its size. The other quantities are unchecked. No measured shift was compared for Cs. No measured shift was compared for Pb.", "limits": "There is no silicon channel, gate metal or fixed charge, and the layer was put at the interface by hand. The potentials have no explicit long-range electrostatics. PET-MAD's energies favour large dipoles more than r²SCAN's do, so it probably exaggerates differences between layers. The slab's free faces can set its gap. The melt's height is fixed by an assumed volume for each oxide, which the added thickness mostly repeats.", "note": "This is one small glass. Its step scatters from glass to glass by 0.6 to 1.2 V, depending on the layer, so only the mean of many is a prediction. A state's shares are as the DFT code divides it among the atoms, and another division would give other shares.", "zero_of_the_shifts": "The blank only adds HfO₂ to HfO₂, which should shift nothing, yet its vacuum step lies 0.26 ± 0.05 V from that of the stack with no layer, for an unknown cause. So the zero of these shifts is unsure by about that much, and those from the blank were mostly more negative than the measured ones.", "threshold_shift_of_all_cells_V": {"mean": -2.036, "standard_error": 0.105, "cells": 127, "mean_from_the_stack_with_no_layer": -1.767}, "r2SCAN": {"vacuum_step_hafnia_less_silica_eV": 0.255, "slab_gap_eV": 2.847, "highest_filled_state_shares": {"O": 0.8, "Si": 0.01, "Hf": 0.04, "Cs": 0.0, "Pb": 0.15}, "lowest_empty_state_shares": {"O": 0.59, "Si": 0.4, "Hf": 0.0, "Cs": 0.01, "Pb": 0.0}, "threshold_shift_V": -1.221, "largest_force_left_eV_per_angstrom": 0.161, "dopants": {"Cs": {"effective_coordination_number": 5.79, "oxygen_bond_angstrom": 3.164, "share_of_its_oxygens_on_Si": 0.68, "share_of_its_oxygens_on_Hf": 0.36}, "Pb": {"effective_coordination_number": 4.17, "oxygen_bond_angstrom": 2.419, "share_of_its_oxygens_on_Si": 0.22, "share_of_its_oxygens_on_Hf": 0.78}}, "Si_O_Si_bridges": 45, "oxygens_on_one_Si": 6, "O_O_bonds": 0}, "HSE06_on_that_structure": {"vacuum_step_hafnia_less_silica_eV": 0.135, "slab_gap_eV": 3.599}, "structure_from_the_learned_potentials": {"cell_angstrom": [10.5, 10.5, 30.0], "elements": "O Si Si Si O O O Si O O O O O O O Si O O Si Si O O Si O O Si O O Si O Si O Si O Si O O O Si O O O O O Si Si O O O Si O O O O Si O O Si O O O O O Si O Si O Si Si Si O O O O Hf O O O Hf Hf O Hf O Hf Hf O O Hf O O O O Hf O O O O Hf Hf O O O Hf O O Hf O O O O Hf O Hf Hf O O Hf Hf Hf O O O O O O O O O Hf O O Hf Hf Hf Hf O O O O Hf O O O O O Cs Cs Cs Cs O Pb O Cs Pb O Cs O", "tags": "0001010110010101001110110111000101111000000100001001010101111010110001011212121111122222121211121222222211212221121212112122121111212212112221111111111111111", "positions_angstrom": [[7.743, 0.365, 5.446], [9.655, 6.299, 8.065], [7.18, 1.645, 6.321], [8.491, 6.903, 10.923], [1.966, 5.513, 5.648], [2.54, 3.991, 9.51], [10.245, 7.582, 7.279], [2.46, 9.58, 10.174], [2.028, 0.598, 10.574], [6.762, 8.245, 5.251], [7.498, 1.3, 7.899], [9.808, 0.176, 9.966], [8.402, 5.485, 7.414], [5.254, 9.812, 13.128], [0.429, 5.288, 7.986], [10.149, 0.629, 12.949], [3.124, 0.401, 6.672], [3.268, 7.054, 7.41], [1.373, 8.518, 12.554], [0.991, 4.278, 9.805], [6.956, 6.544, 10.775], [9.973, 4.476, 5.694], [5.363, 6.15, 11.058], [4.857, 7.308, 12.117], [5.882, 6.712, 7.239], [0.222, 5.648, 12.475], [8.772, 8.459, 11.235], [7.251, 10.19, 10.02], [1.796, 0.036, 7.542], [5.55, 1.588, 6.121], [4.544, 6.226, 7.997], [1.434, 8.558, 10.931], [3.195, 3.532, 8.089], [9.302, 6.579, 9.565], [9.762, 0.908, 16.018], [9.99, 1.275, 14.405], [0.416, 9.693, 13.132], [1.057, 1.199, 8.437], [6.973, 10.341, 8.448], [4.412, 6.795, 5.112], [4.245, 4.676, 7.614], [9.366, 8.758, 5.26], [4.045, 2.17, 8.197], [5.211, 4.704, 11.636], [7.913, 9.271, 5.84], [8.308, 4.665, 6.017], [7.144, 5.593, 5.213], [2.264, 9.379, 8.588], [0.483, 4.477, 13.441], [2.872, 6.86, 5.832], [5.365, 10.351, 8.09], [4.657, 6.424, 9.584], [7.734, 9.245, 7.489], [3.94, 9.366, 10.776], [6.051, 6.814, 5.627], [0.106, 2.97, 9.836], [7.751, 3.126, 5.991], [8.636, 10.026, 10.865], [0.271, 1.601, 11.834], [2.87, 8.73, 13.128], [0.824, 7.079, 13.012], [1.903, 3.441, 7.077], [9.129, 6.011, 12.118], [0.908, 4.65, 6.554], [0.838, 5.384, 10.908], [4.328, 8.856, 12.309], [0.64, 10.018, 6.571], [0.274, 8.526, 6.08], [4.538, 0.976, 7.239], [0.559, 1.282, 10.087], [1.712, 7.989, 5.442], [8.634, 0.255, 12.329], [8.791, 0.924, 20.863], [2.157, 5.816, 23.067], [4.466, 1.914, 20.586], [10.13, 2.32, 22.86], [3.761, 0.02, 20.747], [2.158, 9.316, 23.07], [4.256, 5.7, 20.917], [0.084, 5.873, 20.55], [5.514, 2.36, 18.974], [9.712, 2.661, 20.835], [2.14, 9.161, 18.854], [3.624, 9.315, 24.467], [6.288, 0.572, 23.365], [7.403, 2.323, 23.068], [4.876, 5.821, 22.883], [6.288, 7.57, 23.366], [0.214, 2.409, 19.146], [4.919, 0.569, 24.84], [0.364, 5.123, 18.767], [7.734, 4.072, 24.884], [9.27, 9.476, 20.729], [6.071, 4.46, 21.201], [2.723, 1.831, 19.2], [7.401, 9.321, 23.07], [3.794, 7.82, 20.846], [3.624, 2.314, 24.467], [8.88, 2.32, 24.448], [10.173, 7.57, 24.815], [7.732, 0.573, 24.883], [10.129, 5.819, 22.86], [3.623, 5.815, 24.465], [4.875, 9.32, 22.884], [0.887, 7.71, 21.255], [2.296, 9.194, 20.838], [2.476, 7.564, 24.884], [7.472, 9.279, 19.969], [2.476, 4.065, 24.883], [4.919, 7.566, 24.84], [1.044, 0.565, 23.348], [3.556, 3.798, 20.692], [3.658, 7.522, 18.51], [1.044, 4.065, 23.345], [0.944, 0.246, 21.08], [2.475, 0.565, 24.888], [5.375, 4.088, 18.016], [8.88, 5.819, 24.448], [2.038, 3.905, 19.184], [0.884, 4.004, 21.229], [10.174, 4.067, 24.816], [8.974, 7.079, 20.306], [10.171, 0.57, 24.816], [4.919, 4.069, 24.841], [5.033, 8.954, 18.699], [4.876, 2.322, 22.884], [6.036, 0.652, 21.284], [7.343, 4.869, 18.465], [5.536, 9.227, 20.622], [6.242, 7.322, 21.262], [2.158, 2.314, 23.069], [7.357, 5.75, 20.26], [1.043, 7.566, 23.345], [8.88, 9.319, 24.448], [1.12, 0.654, 18.73], [7.403, 5.82, 23.068], [3.305, 7.465, 16.681], [8.844, 4.45, 20.777], [7.734, 7.57, 24.882], [6.288, 4.071, 23.366], [10.129, 9.32, 22.86], [3.372, 4.175, 17.724], [9.944, 9.917, 18.942], [0.74, 0.739, 16.751], [6.103, 3.85, 16.236], [0.172, 7.658, 16.949], [3.836, 10.286, 15.96], [3.654, 2.33, 12.257], [7.46, 8.441, 14.217], [8.907, 2.106, 16.724], [8.301, 4.239, 16.471], [8.868, 10.07, 16.191], [3.409, 5.446, 14.728], [7.708, 0.335, 18.186], [5.118, 5.992, 19.096], [7.798, 3.273, 11.959], [2.507, 5.941, 19.776]]}, "structure_after_r2SCAN": {"cell_angstrom": [10.5, 10.5, 30.0], "elements": "O Si Si Si O O O Si O O O O O O O Si O O Si Si O O Si O O Si O O Si O Si O Si O Si O O O Si O O O O O Si Si O O O Si O O O O Si O O Si O O O O O Si O Si O Si Si Si O O O O Hf O O O Hf Hf O Hf O Hf Hf O O Hf O O O O Hf O O O O Hf Hf O O O Hf O O Hf O O O O Hf O Hf Hf O O Hf Hf Hf O O O O O O O O O Hf O O Hf Hf Hf Hf O O O O Hf O O O O O Cs Cs Cs Cs O Pb O Cs Pb O Cs O", "tags": "0001010110010101001110110111000101111000000100001001010101111010110001011212121111122222121211121222222211212221121212112122121111212212112221111111111111111", "positions_angstrom": [[7.743, 0.365, 5.446], [9.655, 6.299, 8.065], [7.18, 1.645, 6.321], [8.464, 6.972, 10.886], [1.966, 5.513, 5.648], [2.567, 4.0, 9.528], [10.245, 7.582, 7.279], [2.443, 9.549, 10.176], [2.074, 0.584, 10.552], [6.762, 8.245, 5.251], [7.498, 1.3, 7.899], [9.819, 0.177, 9.938], [8.402, 5.485, 7.414], [5.31, 9.711, 13.003], [0.429, 5.288, 7.986], [10.177, 0.675, 12.888], [3.124, 0.401, 6.672], [3.268, 7.054, 7.41], [1.345, 8.524, 12.531], [1.04, 4.219, 9.96], [6.923, 6.728, 10.646], [9.973, 4.476, 5.694], [5.422, 6.126, 11.008], [4.793, 7.187, 12.099], [5.882, 6.712, 7.239], [0.073, 5.683, 12.575], [8.796, 8.51, 11.21], [7.236, 10.219, 10.021], [1.796, 0.036, 7.542], [5.55, 1.588, 6.121], [4.544, 6.226, 7.997], [1.397, 8.536, 10.906], [3.195, 3.532, 8.089], [9.329, 6.598, 9.567], [9.974, 0.88, 15.856], [10.078, 1.423, 14.289], [0.428, 9.733, 13.094], [1.057, 1.199, 8.437], [6.973, 10.341, 8.448], [4.412, 6.795, 5.112], [4.245, 4.676, 7.614], [9.366, 8.758, 5.26], [4.045, 2.17, 8.197], [5.425, 4.657, 11.546], [7.913, 9.271, 5.84], [8.308, 4.665, 6.017], [7.144, 5.593, 5.213], [2.264, 9.379, 8.588], [0.132, 4.607, 13.681], [2.872, 6.86, 5.832], [5.365, 10.351, 8.09], [4.63, 6.397, 9.576], [7.734, 9.245, 7.489], [3.932, 9.26, 10.728], [6.051, 6.814, 5.627], [0.141, 2.954, 9.802], [7.751, 3.126, 5.991], [8.641, 10.073, 10.861], [0.322, 1.622, 11.772], [2.859, 8.696, 13.072], [0.757, 7.107, 13.019], [1.903, 3.441, 7.077], [9.036, 6.062, 12.09], [0.908, 4.65, 6.554], [0.845, 5.27, 11.104], [4.32, 8.744, 12.269], [0.64, 10.018, 6.571], [0.274, 8.526, 6.08], [4.538, 0.976, 7.239], [0.58, 1.275, 10.089], [1.712, 7.989, 5.442], [8.647, 0.335, 12.297], [9.249, 0.76, 20.125], [2.552, 5.657, 22.542], [4.886, 1.774, 20.053], [10.525, 2.162, 22.336], [4.202, -0.137, 20.241], [2.553, 9.158, 22.545], [4.615, 5.547, 20.395], [0.59, 5.713, 20.0], [5.958, 2.258, 18.444], [10.155, 2.488, 20.328], [2.639, 9.038, 18.344], [4.018, 9.156, 23.942], [6.683, 0.413, 22.841], [7.798, 2.164, 22.543], [5.27, 5.662, 22.358], [6.683, 7.411, 22.841], [0.737, 2.292, 18.68], [5.313, 0.41, 24.315], [0.691, 4.922, 18.185], [8.129, 3.913, 24.359], [9.713, 9.136, 20.19], [6.445, 4.286, 20.699], [3.2, 1.64, 18.661], [7.795, 9.163, 22.546], [4.189, 7.653, 20.321], [4.018, 2.156, 23.943], [9.275, 2.161, 23.923], [10.567, 7.412, 24.29], [8.127, 0.414, 24.358], [10.524, 5.66, 22.336], [4.017, 5.656, 23.94], [5.27, 9.162, 22.359], [1.291, 7.584, 20.727], [2.731, 9.051, 20.342], [2.87, 7.406, 24.359], [7.893, 9.074, 19.485], [2.87, 3.906, 24.358], [5.314, 7.408, 24.316], [1.438, 0.406, 22.824], [3.954, 3.631, 20.155], [4.051, 7.419, 17.96], [1.438, 3.906, 22.821], [1.413, 0.15, 20.605], [2.87, 0.406, 24.364], [5.83, 4.029, 17.491], [9.275, 5.66, 23.923], [2.468, 3.695, 18.644], [1.316, 3.868, 20.708], [10.569, 3.908, 24.291], [9.428, 6.928, 19.866], [10.566, 0.411, 24.291], [5.314, 3.91, 24.317], [5.472, 8.798, 18.179], [5.271, 2.163, 22.36], [6.48, 0.508, 20.714], [7.725, 4.836, 18.102], [5.95, 9.053, 20.105], [6.634, 7.153, 20.754], [2.553, 2.155, 22.545], [7.811, 5.594, 19.915], [1.438, 7.407, 22.821], [9.274, 9.161, 23.923], [1.519, 0.472, 18.322], [7.797, 5.662, 22.544], [3.789, 7.357, 16.122], [9.29, 4.263, 20.287], [8.128, 7.411, 24.358], [6.683, 3.912, 22.842], [10.523, 9.161, 22.336], [3.79, 3.994, 17.191], [10.553, 9.533, 18.526], [1.025, 0.616, 16.38], [6.64, 3.934, 15.778], [0.599, 7.756, 16.275], [4.164, 10.482, 15.75], [4.766, 1.792, 11.408], [7.257, 8.243, 14.609], [9.274, 2.092, 16.701], [9.159, 4.283, 16.461], [9.05, 10.082, 15.951], [3.425, 5.122, 14.373], [7.859, 0.496, 18.089], [5.4, 5.858, 18.564], [7.799, 3.431, 13.124], [2.791, 5.758, 19.308]]}, "run_times": ["melt and quench of 2 cells with the learned potential PET-MAD, 64 runs (157 atoms): 2,016 to 4,639 s each on 4 vCPUs (AMD EPYC, Intel Xeon).", "r²SCAN relaxation, 127 runs (157 atoms): 111 to 1,214 s each on 16 vCPUs (AMD EPYC, Intel Xeon).", "HSE06 single point, 4 runs (157 atoms): 427 to 659 s each on 16 vCPUs (AMD EPYC)."]}